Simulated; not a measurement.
{"formula": "Na3InCr2S6", "space_group": "C2/m", "property": "effective masses", "method": {"name": "r²SCAN without spin–orbit coupling or phonons, as the bare bands' conductivity masses, averaged over each edge's carriers at 300 K", "program": "The DFT code and BoltzTraP2 26.3.1", "known_error": "We have no test on magnets, whose masses depend strongly on the functional."}, "notes": ["A carrier's mass is the harmonic mean over directions.", "The distance to the next band is the least at one k-point, among the states within 0.1 eV of the edge.", "A density-of-states mass is that of one band with both spins which would hold as many carriers.", "Spin–orbit coupling on its heavy atoms can change the masses markedly.", "The moments are held in their order, which a real crystal may have lost at 300 K. Another order, even of nearly the same energy, can halve or double a heavy mass.", "Coordinates of k are in the reciprocal axes of the conventional cell.", "The remaining notes are on the crystal's structure and ground state.", "r²SCAN can choose the wrong magnetic order, or give one to a crystal that really has none."], "caution": "Some of these results are doubtful; see the notes after them.", "structure": {"cell": {"a": 6.345, "b": 10.987, "c": 6.854, "beta": 108.09}, "sites": [["Na", "2a", 0, 0, 0], ["Na", "4g", 0, 0.3373, 0], ["In", "2d", 0, 0.5, 0.5], ["Cr", "4h", 0, 0.1671, 0.5], ["S", "4i", 0.2167, 0, 0.7072], ["S", "8j", 0.2455, 0.3237, 0.7067]], "relaxed_in": "r²SCAN", "starting_structure": "a calculated one from the Alexandria database"}, "values": {"electron_mass_mₑ": 2.0, "electron_masses_by_direction_mₑ": {"along [101]": 1.3, "along b": 2.5, "at 4° from [10−1]": 2.9}, "electron_density_of_states_mass_mₑ": 3.4, "effective_density_of_conduction_states_at_300_K_per_cm3": 1.5e+20, "conduction_bottom_at": "near k = (0.33, 0, 0.17)", "distance_to_the_next_conduction_band_of_its_spin_eV": 0.01, "distance_to_the_conduction_bottom_of_the_other_spin_eV": 0.12, "hole_mass_mₑ": 1.5, "hole_masses_by_direction_mₑ": {"at 8° from [101]": 1.2, "along b": 1.3, "at 3° from [10−1]": 2.7}, "hole_density_of_states_mass_mₑ": 1.5, "effective_density_of_valence_states_at_300_K_per_cm3": 4.5e+19, "valence_top_at": "near k = (0.33, 1, −0.3)", "distance_to_the_next_valence_band_of_its_spin_eV": 0.0, "distance_to_the_valence_top_of_the_other_spin_eV": 0.2}, "ground_state": {"method": "r²SCAN", "program": "dft", "energy_above_hull_meV_per_atom": 17, "magnetic_order": "ferromagnetic", "kind_of_order_is_decided_in_this_method": false}, "notes_on_the_results": {"notes": ["HSE06 puts the valence top at Γ, so the holes' masses may differ from these.", "The remaining notes are on the crystal's structure and ground state.", "The magnetic order is undecided, since the lowest states are too close to rank with confidence.", "The gap depends on the order: in r²SCAN and on the same k-points, another state, with opposed spins and no net moment, has a gap that is 0.24 eV wider.", "Without a U, the gap in r²SCAN of a compound with moments on an open d shell can be several times too narrow."]}, "run_times": {"this_property": ["r²SCAN single point with band energies, 6 runs (12 atoms, 192 k-points, spin-polarised): from 17 s (bands at 2 k-points) to 36 s (bands at 320 k-points) on 16 vCPUs (Intel Xeon), summing to 2.9 min.", "BoltzTraP2, band interpolation and Boltzmann transport (12 atoms, 11 bands, 591 irreducible k-points): 8 s on 4 vCPUs (AMD EPYC).", "Together these used 47 vCPU-minutes."]}}